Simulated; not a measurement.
{"formula": "Ba6P2N", "space_group": "P2_1/c", "property": "effective masses", "method": {"name": "r²SCAN+rVV10 without spin–orbit coupling or phonons, as the bare bands' conductivity masses, averaged over each edge's carriers at 300 K", "program": "The DFT code and BoltzTraP2 26.3.1", "known_error": "We have no test on magnets, whose masses depend strongly on the functional."}, "notes": ["A carrier's mass is the harmonic mean over directions.", "The distance to the next band is the least at one k-point, among the states within 0.1 eV of the edge.", "A density-of-states mass is that of one band with both spins which would hold as many carriers.", "The moments are held in their order, which a real crystal may have lost at 300 K. Another order, even of nearly the same energy, can halve or double a heavy mass.", "Coordinates of k are in the reciprocal axes of the conventional cell.", "The remaining notes are on the crystal's structure and ground state.", "r²SCAN+rVV10 can choose the wrong magnetic order, or give one to a crystal that really has none."], "caution": "Some of these results are doubtful; see the notes after them.", "values": {"electron_mass_mₑ": 1.3, "electron_masses_by_direction_mₑ": {"along b": 0.99, "at 10° from the normal to the ab plane": 1.1, "at 10° from a": 2.4}, "electron_density_of_states_mass_mₑ": 1.4, "effective_density_of_conduction_states_at_300_K_per_cm3": 4.2e+19, "conduction_bottom_at": "zone-boundary point k = (0.5, 0, 0)", "distance_to_the_next_conduction_band_of_its_spin_eV": 0.08, "distance_to_the_conduction_bottom_of_the_other_spin_eV": 0.03, "hole_mass_mₑ": 1.9, "hole_masses_by_direction_mₑ": {"along b": 1.0, "at 2° from a": 2.3, "at 2° from the normal to the ab plane": 8.3}, "hole_density_of_states_mass_mₑ": 2.2, "effective_density_of_valence_states_at_300_K_per_cm3": 8e+19, "valence_top_at": "near k = (0.18, 0, −0.63)", "distance_to_the_next_valence_band_of_its_spin_eV": 0.19, "distance_to_the_valence_top_of_the_other_spin_eV": 0.24}, "structure": {"cell": {"a": 7.344, "b": 8.719, "c": 12.109, "beta": 124.95}, "sites": [["Ba", "4e", 0.1231, 0.0397, 0.2483], ["Ba", "4e", 0.2056, 0.7049, 0.0593], ["Ba", "4e", 0.3693, 0.1527, 0.0565], ["P", "4e", 0.3029, 0.1153, 0.7437], ["N", "2a", 0, 0, 0]], "relaxed_in": "r²SCAN+rVV10", "starting_structure": "a calculated one from the Alexandria database"}, "ground_state": {"method": "r²SCAN+rVV10", "program": "dft", "energy_above_hull_meV_per_atom": 16, "magnetic_order": "ferromagnetic", "kind_of_order_is_decided_in_this_method": false}, "notes_on_the_results": {"notes": ["HSE06 puts the conduction bottom at zone-boundary point k = (0, 0, 0.5), so the electrons' masses may differ from these.", "HSE06 puts the valence top near k = (0.2, 0, −0.69), so the holes' masses may differ from these.", "The gap of these bands, 0.12 eV, is well under HSE06's, 0.24, so their edges may be other states than the real ones, or have other shapes.", "The remaining notes are on the crystal's structure and ground state.", "A distortion to a lower symmetry shifts atoms by up to 0.03 Å, which is averaged out in the structure that is given.", "In r²SCAN+rVV10, a gap as narrow as this crystal's is often half the real one, or less."]}, "run_times": {"this_property": ["r²SCAN+rVV10 single point with band energies, 6 runs (18 atoms, 60 k-points, spin-polarised): from 35 s (bands at 1 k-point) to 3.7 min (bands at 320 k-points) on 16 vCPUs (AMD EPYC), summing to 13 min.", "BoltzTraP2, band interpolation and Boltzmann transport (18 atoms, 13 bands, 476 irreducible k-points): 4 s on 4 vCPUs (Intel Xeon).", "Together these used 3.4 vCPU-hours."]}}